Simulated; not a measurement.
{"formula": "Ba5Os3O15Cl", "space_group": "P6_3cm", "property": "infrared spectrum", "method": {"name": "r²SCAN, from the harmonic vibrations at Γ and the Born charges, with those charges from Berry phases, and with the electronic permittivity in HSE06", "program": "dft", "known_error": "In our tests of r²SCAN on 200 measured infrared and Raman lines of 41 crystals, half of the frequencies were within 1.6% and nine in ten within 7%, soft ones worst, but no intensity was compared with a measurement; none of those tests was on a magnet."}, "notes": ["In our tests HSE06's electronic permittivity was 5% below the measured one in MnO, and 7 to 25% below PBEsol+U's in four oxides.", "By symmetry, the optical modes are 24E2, seen in Raman spectra alone; 13A1 + 23E1, seen in both Raman and infrared spectra; and 10A2 + 10B1 + 14B2, seen in neither.", "Only a few kinds of bond are examined in naming a mode's motion, so it may also stretch others.", "The lines are at their harmonic, transverse frequencies. Stability away from Γ wasn't calculated. Intensities are areas, averaged over directions and for a mole of the formula as it's written. A relative one has the largest as 100, and is null where symmetry forbids the line. Brackets give the direction of the field that is absorbed. Only the main shares of the kinetic energy are given.", "The values leave out spin–orbit coupling.", "The remaining notes are on the crystal's structure and ground state.", "With spin–orbit coupling a gap in r²SCAN is usually too narrow, so it needn't be nearer the real one than the gap without.", "The magnetic orders were compared without spin–orbit coupling, which is strong on Os, and can change which is lowest.", "r²SCAN can choose the wrong magnetic order, or give one to a crystal that really has none."], "caution": "The crystal's structure or ground state is in some doubt; see the notes after the results.", "structure": {"cell": {"a": 10.954, "c": 7.853}, "sites": [["Ba", "4b", "1/3", "2/3", 0], ["Ba", "6c", 0.2639, 0, 0.2337], ["Os", "6c", 0.3886, 0, 0.7866], ["Cl", "2a", 0, 0, 0.4538], ["O", "6c", 0.2947, 0, 0.6109], ["O", "12d", 0.13, 0.5527, 0.2555], ["O", "12d", 0.1312, 0.3889, 0.9332]], "relaxed_in": "r²SCAN", "starting_structure": "a calculated one from the Materials Project"}, "values": {"infrared_active_lines": 36, "strongest_line_cm-1": 688, "its_intensity_km_per_mol": 4665, "total_intensity_km_per_mol": 11645, "highest_polar_longitudinal_frequency_cm-1": 946, "lines": [{"frequency_cm-1": 42, "symmetry": "E2", "relative_intensity": null, "raman_active": true, "kinetic_energy": "Ba 40%, Os 39%, O 21%"}, {"frequency_cm-1": 53, "symmetry": "E1 (⊥ c)", "relative_intensity": 0, "raman_active": true, "kinetic_energy": "Ba 46%, Os 29%, O 24%"}, {"frequency_cm-1": 54, "symmetry": "A1 (∥ c)", "relative_intensity": 0, "raman_active": true, "kinetic_energy": "Cl 73%"}, {"frequency_cm-1": 56, "symmetry": "B2", "relative_intensity": null, "raman_active": false, "kinetic_energy": "Os 44%, Ba 37%, O 18%", "motion": "shifts OsO₅ groups"}, {"frequency_cm-1": 64, "symmetry": "E1 (⊥ c)", "relative_intensity": 0, "raman_active": true, "kinetic_energy": "Ba 44%, Os 40%, O 16%"}, {"frequency_cm-1": 65, "symmetry": "B1", "relative_intensity": null, "raman_active": false, "kinetic_energy": "Ba 74%, O 23%"}, {"frequency_cm-1": 66, "symmetry": "E2", "relative_intensity": null, "raman_active": true, "kinetic_energy": "Ba 50%, Os 36%"}, {"frequency_cm-1": 69, "symmetry": "E2", "relative_intensity": null, "raman_active": true, "kinetic_energy": "Ba 75%"}, {"frequency_cm-1": 70, "symmetry": "B2", "relative_intensity": null, "raman_active": false, "kinetic_energy": "Ba 63%, Os 18%, O 18%"}, {"frequency_cm-1": 70, "symmetry": "A1 (∥ c)", "relative_intensity": 0, "raman_active": true, "kinetic_energy": "Ba 37%, Os 28%, Cl 18%"}, {"frequency_cm-1": 71, "symmetry": "A2", "relative_intensity": null, "raman_active": false, "kinetic_energy": "Ba 45%, Os 41%"}, {"frequency_cm-1": 73, "symmetry": "A2", "relative_intensity": null, "raman_active": false, "kinetic_energy": "Ba 65%, Os 21%"}, {"frequency_cm-1": 75, "symmetry": "E1 (⊥ c)", "relative_intensity": 0, "raman_active": true, "kinetic_energy": "Ba 80%"}, {"frequency_cm-1": 81, "symmetry": "B1", "relative_intensity": null, "raman_active": false, "kinetic_energy": "Ba 98%"}, {"frequency_cm-1": 82, "symmetry": "E2", "relative_intensity": null, "raman_active": true, "kinetic_energy": "Ba 65%"}, {"frequency_cm-1": 87, "symmetry": "E2", "relative_intensity": null, "raman_active": true, "kinetic_energy": "Ba 48%, Os 29%, O 19%"}, {"frequency_cm-1": 92, "symmetry": "E1 (⊥ c)", "relative_intensity": 3, "raman_active": true, "kinetic_energy": "Ba 76%"}, {"frequency_cm-1": 93, "symmetry": "A1 (∥ c)", "relative_intensity": 2, "raman_active": true, "kinetic_energy": "Ba 59%, Os 25%"}, {"frequency_cm-1": 97, "symmetry": "B2", "relative_intensity": null, "raman_active": false, "kinetic_energy": "Os 45%, Ba 40%", "motion": "shifts OsO₅ groups"}, {"frequency_cm-1": 97, "symmetry": "E2", "relative_intensity": null, "raman_active": true, "kinetic_energy": "Ba 36%, Os 28%, Cl 19%"}, {"frequency_cm-1": 105, "symmetry": "E1 (⊥ c)", "relative_intensity": 9, "raman_active": true, "kinetic_energy": "Ba 48%, Cl 36%"}, {"frequency_cm-1": 108, "symmetry": "E2", "relative_intensity": null, "raman_active": true, "kinetic_energy": "Cl 59%, Ba 23%"}, {"frequency_cm-1": 108, "symmetry": "A1 (∥ c)", "relative_intensity": 2, "raman_active": true, "kinetic_energy": "Ba 72%, Os 19%"}, {"frequency_cm-1": 113, "symmetry": "E1 (⊥ c)", "relative_intensity": 0, "raman_active": true, "kinetic_energy": "Ba 42%, O 22%, Cl 18%"}, {"frequency_cm-1": 115, "symmetry": "A1 (∥ c)", "relative_intensity": 4, "raman_active": true, "kinetic_energy": "Ba 74%, Os 17%"}, {"frequency_cm-1": 116, "symmetry": "E2", "relative_intensity": null, "raman_active": true, "kinetic_energy": "Ba 57%, Os 28%"}, {"frequency_cm-1": 117, "symmetry": "B1", "relative_intensity": null, "raman_active": false, "kinetic_energy": "Os 67%, O 25%", "motion": "shifts OsO₅ groups"}, {"frequency_cm-1": 120, "symmetry": "B2", "relative_intensity": null, "raman_active": false, "kinetic_energy": "Ba 54%, Os 32%"}, {"frequency_cm-1": 121, "symmetry": "E1 (⊥ c)", "relative_intensity": 2, "raman_active": true, "kinetic_energy": "Ba 60%, Os 20%, O 19%"}, {"frequency_cm-1": 124, "symmetry": "B2", "relative_intensity": null, "raman_active": false, "kinetic_energy": "Cl 93%"}, {"frequency_cm-1": 124, "symmetry": "E1 (⊥ c)", "relative_intensity": 2, "raman_active": true, "kinetic_energy": "Ba 36%, Cl 28%, Os 18%"}, {"frequency_cm-1": 129, "symmetry": "E2", "relative_intensity": null, "raman_active": true, "kinetic_energy": "Ba 63%, O 23%"}, {"frequency_cm-1": 137, "symmetry": "A2", "relative_intensity": null, "raman_active": false, "kinetic_energy": "Ba 65%, O 28%"}, {"frequency_cm-1": 140, "symmetry": "E1 (⊥ c)", "relative_intensity": 0, "raman_active": true, "kinetic_energy": "O 68%, Os 18%", "motion": "turns OsO₅ groups"}, {"frequency_cm-1": 146, "symmetry": "B2", "relative_intensity": null, "raman_active": false, "kinetic_energy": "Ba 64%, O 26%"}, {"frequency_cm-1": 148, "symmetry": "B1", "relative_intensity": null, "raman_active": false, "kinetic_energy": "O 82%", "motion": "turns OsO₅ groups"}, {"frequency_cm-1": 149, "symmetry": "B2", "relative_intensity": null, "raman_active": false, "kinetic_energy": "O 58%, Ba 39%"}, {"frequency_cm-1": 158, "symmetry": "E2", "relative_intensity": null, "raman_active": true, "kinetic_energy": "O 68%, Ba 32%", "motion": "bends OsO₅ groups"}, {"frequency_cm-1": 161, "symmetry": "A2", "relative_intensity": null, "raman_active": false, "kinetic_energy": "O 80%, Ba 17%", "motion": "bends OsO₅ groups"}, {"frequency_cm-1": 163, "symmetry": "E1 (⊥ c)", "relative_intensity": 5, "raman_active": true, "kinetic_energy": "O 81%"}, {"frequency_cm-1": 169, "symmetry": "E2", "relative_intensity": null, "raman_active": true, "kinetic_energy": "O 93%", "motion": "turns OsO₅ groups"}, {"frequency_cm-1": 180, "symmetry": "E1 (⊥ c)", "relative_intensity": 1, "raman_active": true, "kinetic_energy": "O 97%"}, {"frequency_cm-1": 181, "symmetry": "E2", "relative_intensity": null, "raman_active": true, "kinetic_energy": "O 84%", "motion": "turns OsO₅ groups"}, {"frequency_cm-1": 181, "symmetry": "A2", "relative_intensity": null, "raman_active": false, "kinetic_energy": "O 97%", "motion": "turns OsO₅ groups"}, {"frequency_cm-1": 185, "symmetry": "A1 (∥ c)", "relative_intensity": 1, "raman_active": true, "kinetic_energy": "O 84%", "motion": "turns OsO₅ groups"}, {"frequency_cm-1": 195, "symmetry": "B1", "relative_intensity": null, "raman_active": false, "kinetic_energy": "O 95%", "motion": "bends OsO₅ groups"}, {"frequency_cm-1": 208, "symmetry": "B1", "relative_intensity": null, "raman_active": false, "kinetic_energy": "O 96%", "motion": "turns OsO₅ groups"}, {"frequency_cm-1": 209, "symmetry": "E2", "relative_intensity": null, "raman_active": true, "kinetic_energy": "O 97%", "motion": "turns OsO₅ groups"}, {"frequency_cm-1": 210, "symmetry": "A2", "relative_intensity": null, "raman_active": false, "kinetic_energy": "O 93%", "motion": "turns OsO₅ groups"}, {"frequency_cm-1": 211, "symmetry": "E1 (⊥ c)", "relative_intensity": 0, "raman_active": true, "kinetic_energy": "O 97%", "motion": "turns OsO₅ groups"}, {"frequency_cm-1": 316, "symmetry": "E1 (⊥ c)", "relative_intensity": 0, "raman_active": true, "kinetic_energy": "O 97%", "motion": "bends OsO₅ groups"}, {"frequency_cm-1": 317, "symmetry": "E2", "relative_intensity": null, "raman_active": true, "kinetic_energy": "O 96%", "motion": "bends OsO₅ groups"}, {"frequency_cm-1": 321, "symmetry": "B1", "relative_intensity": null, "raman_active": false, "kinetic_energy": "O 95%", "motion": "bends OsO₅ groups"}, {"frequency_cm-1": 323, "symmetry": "A1 (∥ c)", "relative_intensity": 0, "raman_active": true, "kinetic_energy": "O 95%", "motion": "bends OsO₅ groups"}, {"frequency_cm-1": 323, "symmetry": "E1 (⊥ c)", "relative_intensity": 0, "raman_active": true, "kinetic_energy": "O 94%", "motion": "bends OsO₅ groups"}, {"frequency_cm-1": 331, "symmetry": "E2", "relative_intensity": null, "raman_active": true, "kinetic_energy": "O 97%", "motion": "bends OsO₅ groups"}, {"frequency_cm-1": 334, "symmetry": "A2", "relative_intensity": null, "raman_active": false, "kinetic_energy": "O 92%", "motion": "bends OsO₅ groups"}, {"frequency_cm-1": 338, "symmetry": "B2", "relative_intensity": null, "raman_active": false, "kinetic_energy": "O 93%", "motion": "bends OsO₅ groups"}, {"frequency_cm-1": 349, "symmetry": "A1 (∥ c)", "relative_intensity": 7, "raman_active": true, "kinetic_energy": "O 87%", "motion": "bends OsO₅ groups"}, {"frequency_cm-1": 358, "symmetry": "E2", "relative_intensity": null, "raman_active": true, "kinetic_energy": "O 88%", "motion": "bends OsO₅ groups"}, {"frequency_cm-1": 371, "symmetry": "E1 (⊥ c)", "relative_intensity": 5, "raman_active": true, "kinetic_energy": "O 88%", "motion": "bends OsO₅ groups"}, {"frequency_cm-1": 382, "symmetry": "B2", "relative_intensity": null, "raman_active": false, "kinetic_energy": "O 87%", "motion": "bends OsO₅ groups"}, {"frequency_cm-1": 403, "symmetry": "E1 (⊥ c)", "relative_intensity": 27, "raman_active": true, "kinetic_energy": "O 86%", "motion": "bends OsO₅ groups"}, {"frequency_cm-1": 405, "symmetry": "E2", "relative_intensity": null, "raman_active": true, "kinetic_energy": "O 87%", "motion": "bends OsO₅ groups"}, {"frequency_cm-1": 412, "symmetry": "E2", "relative_intensity": null, "raman_active": true, "kinetic_energy": "O 87%", "motion": "bends OsO₅ groups"}, {"frequency_cm-1": 414, "symmetry": "A1 (∥ c)", "relative_intensity": 5, "raman_active": true, "kinetic_energy": "O 87%", "motion": "bends OsO₅ groups"}, {"frequency_cm-1": 422, "symmetry": "A2", "relative_intensity": null, "raman_active": false, "kinetic_energy": "O 92%", "motion": "bends OsO₅ groups"}, {"frequency_cm-1": 428, "symmetry": "B1", "relative_intensity": null, "raman_active": false, "kinetic_energy": "O 94%", "motion": "bends OsO₅ groups"}, {"frequency_cm-1": 429, "symmetry": "B2", "relative_intensity": null, "raman_active": false, "kinetic_energy": "O 92%", "motion": "bends OsO₅ groups"}, {"frequency_cm-1": 429, "symmetry": "E1 (⊥ c)", "relative_intensity": 4, "raman_active": true, "kinetic_energy": "O 91%", "motion": "bends OsO₅ groups"}, {"frequency_cm-1": 486, "symmetry": "E1 (⊥ c)", "relative_intensity": 0, "raman_active": true, "kinetic_energy": "O 100%", "motion": "bends OsO₅ groups"}, {"frequency_cm-1": 492, "symmetry": "B2", "relative_intensity": null, "raman_active": false, "kinetic_energy": "O 100%", "motion": "bends OsO₅ groups"}, {"frequency_cm-1": 494, "symmetry": "E2", "relative_intensity": null, "raman_active": true, "kinetic_energy": "O 100%", "motion": "bends OsO₅ groups"}, {"frequency_cm-1": 500, "symmetry": "A1 (∥ c)", "relative_intensity": 0, "raman_active": true, "kinetic_energy": "O 99%", "motion": "bends OsO₅ groups"}, {"frequency_cm-1": 647, "symmetry": "B1", "relative_intensity": null, "raman_active": false, "kinetic_energy": "O 100%", "motion": "stretches Os–O antisymmetrically"}, {"frequency_cm-1": 648, "symmetry": "E1 (⊥ c)", "relative_intensity": 2, "raman_active": true, "kinetic_energy": "O 100%", "motion": "stretches Os–O antisymmetrically"}, {"frequency_cm-1": 657, "symmetry": "A2", "relative_intensity": null, "raman_active": false, "kinetic_energy": "O 99%", "motion": "stretches Os–O antisymmetrically"}, {"frequency_cm-1": 659, "symmetry": "E2", "relative_intensity": null, "raman_active": true, "kinetic_energy": "O 96%", "motion": "stretches Os–O antisymmetrically"}, {"frequency_cm-1": 677, "symmetry": "E2", "relative_intensity": null, "raman_active": true, "kinetic_energy": "O 93%", "motion": "stretches Os–O antisymmetrically"}, {"frequency_cm-1": 688, "symmetry": "A1 (∥ c)", "relative_intensity": 29, "raman_active": true, "kinetic_energy": "O 89%", "motion": "stretches Os–O antisymmetrically"}, {"frequency_cm-1": 688, "symmetry": "E1 (⊥ c)", "relative_intensity": 100, "raman_active": true, "kinetic_energy": "O 90%", "motion": "stretches Os–O antisymmetrically"}, {"frequency_cm-1": 694, "symmetry": "E2", "relative_intensity": null, "raman_active": true, "kinetic_energy": "O 89%", "motion": "stretches Os–O antisymmetrically"}, {"frequency_cm-1": 696, "symmetry": "A2", "relative_intensity": null, "raman_active": false, "kinetic_energy": "O 90%", "motion": "stretches Os–O antisymmetrically"}, {"frequency_cm-1": 703, "symmetry": "B2", "relative_intensity": null, "raman_active": false, "kinetic_energy": "O 89%", "motion": "stretches Os–O antisymmetrically"}, {"frequency_cm-1": 726, "symmetry": "E1 (⊥ c)", "relative_intensity": 5, "raman_active": true, "kinetic_energy": "O 89%", "motion": "stretches Os–O antisymmetrically"}, {"frequency_cm-1": 756, "symmetry": "B1", "relative_intensity": null, "raman_active": false, "kinetic_energy": "O 88%", "motion": "stretches Os–O antisymmetrically"}, {"frequency_cm-1": 795, "symmetry": "E1 (⊥ c)", "relative_intensity": 4, "raman_active": true, "kinetic_energy": "O 95%", "motion": "stretches Os–O"}, {"frequency_cm-1": 797, "symmetry": "A1 (∥ c)", "relative_intensity": 6, "raman_active": true, "kinetic_energy": "O 95%", "motion": "stretches Os–O"}, {"frequency_cm-1": 798, "symmetry": "E2", "relative_intensity": null, "raman_active": true, "kinetic_energy": "O 96%", "motion": "stretches Os–O"}, {"frequency_cm-1": 799, "symmetry": "B2", "relative_intensity": null, "raman_active": false, "kinetic_energy": "O 96%", "motion": "stretches Os–O"}, {"frequency_cm-1": 933, "symmetry": "E2", "relative_intensity": null, "raman_active": true, "kinetic_energy": "O 93%", "motion": "stretches Os–O"}, {"frequency_cm-1": 933, "symmetry": "A1 (∥ c)", "relative_intensity": 12, "raman_active": true, "kinetic_energy": "O 94%", "motion": "stretches Os–O"}, {"frequency_cm-1": 933, "symmetry": "E1 (⊥ c)", "relative_intensity": 7, "raman_active": true, "kinetic_energy": "O 94%", "motion": "stretches Os–O"}, {"frequency_cm-1": 937, "symmetry": "B2", "relative_intensity": null, "raman_active": false, "kinetic_energy": "O 93%", "motion": "stretches Os–O"}]}, "ground_state": {"method": "r²SCAN", "program": "dft", "energy_above_hull_meV_per_atom": 0, "magnetic_order": "ferromagnetic", "kind_of_order_is_decided_in_this_method": false}, "notes_on_the_results": {"notes": ["The Born charges, as means over directions and each element's atoms, are 2.85 for Ba, 3.91 for Os, −1.41 for Cl and −1.64 for O. A line's dipole needn't follow from the mean Born charges, since their principal values run from 2.56 to 4.87 for Os and from −3.03 to −0.47 for O.", "The remaining notes are on the crystal's structure and ground state.", "The magnetic order is undecided, since the lowest states are too close to rank with confidence.", "The ground state's band edges weren't searched for again with spin–orbit coupling, so its gap with that may be too wide.", "Without a U, the gap in r²SCAN of a compound with moments on an open d shell can be several times too narrow."]}, "run_times": {"this_property": ["r²SCAN finite-difference Γ-point phonons with their ground state (48 atoms, 36 k-points, spin-polarised): 16 min on 16 vCPUs (AMD EPYC).", "r²SCAN single point with Berry-phase polarisation, 29 runs (48 atoms, 80 k-points, spin-polarised): 67 s to 7.8 min each on 16 vCPUs, summing to 92 min.", "HSE06 single point (48 atoms, 12 k-points, spin-polarised): 2.2 min on 16 vCPUs (AMD EPYC).", "HSE06 DFPT permittivity and Born charges with their ground state (48 atoms, 12 k-points, further k-points of its own for the field's response, spin-polarised): 30 min on 32 vCPUs (Intel Xeon).", "Together these used 46 vCPU-hours."]}}